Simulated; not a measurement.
{"formula": "ScTaRuIr", "space_group": "F-43m", "property": "Bader charges", "method": {"name": "r²SCAN, with Bader's analysis of the density", "program": "our DFT code", "known_error": "In our tests on over 100 crystals, our DFT code's and VASP's mean charges of an element differed by 0.01 e in the median, and by about 0.3 e at most, in perchlorates, where our DFT code's match a calculation with all the electrons."}, "notes": ["A Bader charge is not an oxidation state: in a salt it's usually smaller, and in an alloy it also counts how the atoms share the space.", "Our own script averages the atoms' charges, and gives any maximum of the density on a bond between two like atoms of a non-metal or metalloid to those atoms.", "Electrons between the atoms, as in an electride, count as an atom's unless the density has a maximum there.", "The values leave out spin–orbit coupling.", "The remaining notes are on the crystal's structure and ground state.", "The magnetic orders were compared without spin–orbit coupling, which is strong on Ru, and can change which is lowest."], "caution": "The crystal's structure or ground state is in some doubt; see the notes after the results.", "values": {"mean_charges_e": {"Sc": 1.58, "Ta": 1.31, "Ru": -1.06, "Ir": -1.83}, "mean_basin_volumes_Å3": {"Sc": 9.2, "Ta": 13.8, "Ru": 19.0, "Ir": 22.4}}, "structure": {"cell": {"a": 6.365}, "sites": [["Sc", "4a", 0, 0, 0], ["Ta", "4b", 0.5, 0.5, 0.5], ["Ru", "4c", 0.25, 0.25, 0.25], ["Ir", "4d", 0.75, 0.75, 0.75]], "relaxed_in": "r²SCAN", "starting_structure": "a calculated one from the Alexandria database"}, "ground_state": {"method": "r²SCAN", "program": "our DFT code", "energy_above_hull_meV_per_atom": 88, "magnetic_order": "ferromagnetic", "kind_of_order_is_decided_in_this_method": false}, "notes_on_the_results": {"notes": ["The remaining notes are on the crystal's structure and ground state.", "The magnetic order is undecided, since the lowest states are too close to rank with confidence. DFT often gives a metal weak moments that the real one lacks, so this one's may not be real."]}, "run_times": {"this_property": ["Our DFT code, r²SCAN single point with Bader charges (4 atoms, 3,456 k-points, spin-polarised): 43 s on 4 vCPUs (Intel Xeon)."]}}